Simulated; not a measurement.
{"formula": "Ta4Nb2Sn3C3", "space_group": "C2/c", "property": "plasma frequency and Fermi velocity", "method": {"name": "r²SCAN", "program": "The DFT code and BoltzTraP2 26.3.1", "known_error": "In our tests on 28 metals, its plasma frequencies missed the measured ones by 13% in the median and were mostly too high, most of all in the magnets Fe and FeSn, at 1.7 and 2.6 times the measured."}, "notes": ["BoltzTraP2 interpolated the bands from 3383 irreducible k-points. The sums over the Fermi surface are at 300 K, without spin–orbit coupling. The plasma frequency is Drude's, unscreened. All electrons are taken to have one mean free path λ, which isn't calculated. Correlations that make electrons heavier are left out.", "The remaining notes are on the crystal's structure and ground state.", "r²SCAN puts grey tin, the reference for Sn, about 0.1 eV per atom too far below white tin, the metal (against the real difference in Mehl et al., arXiv:2010.07168). So a metal's formation energy can be about 0.1 eV too high for each Sn atom, as our fit to measured intermetallics also finds, with a wide scatter. That changes its energy above the hull only where elemental Sn is a competing phase."], "values": {"plasma_frequency_eV": 4.96, "rms_fermi_velocity_1e5_m_per_s": 6.37, "resistivity_times_mean_free_path_1e-16_ohm_m2": 13.5, "lowest_plasma_frequency_eV": 3.56, "highest_plasma_frequency_eV": 5.54, "resistivity_times_mean_free_path_along_best_axis_1e-16_ohm_m2": 11.1, "resistivity_times_mean_free_path_along_worst_axis_1e-16_ohm_m2": 23.7}, "structure": {"cell": {"a": 9.776, "b": 5.646, "c": 14.08, "beta": 103.37}, "sites": [["Ta", "8f", 0.1105, 0.088, 0.0819], ["Ta", "8f", 0.2251, 0.0809, 0.418], ["Nb", "8f", 0.0529, 0.4191, 0.9162], ["Sn", "4e", 0, 0.9181, 0.25], ["Sn", "8f", 0.1677, 0.4158, 0.2509], ["C", "4c", 0.25, 0.25, 0], ["C", "8f", 0.0856, 0.2436, 0.5]], "relaxed_in": "r²SCAN", "starting_structure": "a calculated one from the Open Quantum Materials Database"}, "ground_state": {"method": "r²SCAN", "program": "dft", "energy_above_hull_meV_per_atom": 90, "magnetic_order": "none"}, "notes_on_the_results": {"notes": ["The plasma frequency is 5.54 eV along a, 5.51 along b and 3.56 normal to the ab plane, with a root mean square of 4.96. On their own k-mesh, these sums have 0.37 states per eV and atom at the Fermi level.", "The resistivity times λ is 11.1 × 10⁻¹⁶ Ω m² along a, 11.2 along b and 23.7 normal to the ab plane, with a harmonic mean of 13.5."]}, "run_times": {"this_property": ["r²SCAN single point with band energies, 13 runs (24 atoms, 144 k-points): from 31 s (bands at 57 k-points) to 3.6 min (bands at 846 k-points) on 16 vCPUs (Intel Xeon), summing to 25 min.", "BoltzTraP2, band interpolation and Boltzmann transport, 4 runs (24 atoms, 12 bands): from 4 s (57 irreducible k-points) to 10 s (1,248 irreducible k-points) on 4 vCPUs (AMD EPYC), summing to 27 s.", "BoltzTraP2, band interpolation and Boltzmann transport (24 atoms, 12 bands, 3,383 irreducible k-points): 29 s on 32 vCPUs (Intel Xeon).", "Together these used 6.8 vCPU-hours."]}}